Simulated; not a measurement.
{"formula": "Sr2SiO4", "space_group": "Pnma", "property": "thermal expansion", "method": {"name": "harmonic phonons by finite displacements in r²SCAN", "program": "Our DFT code for the forces and phonopy 4.13 for the interpolation, with our own scripts for the force constants and sums", "known_error": "In our tests of r²SCAN, 11 of 136 crystals with a measured structure had an imaginary mode, and in 7 crystals whose lowest mode was at 20i to 73i cm⁻¹, VASP's lay within 9 cm⁻¹ of it."}, "notes": ["Wavevectors q are in the reciprocal axes of the conventional cell.", "The remaining notes are on the crystal's structure and ground state.", "A real form can lie above another if it is made at high pressure or temperature. DFT can also misrank two forms, as r²SCAN puts rutile above anatase, and hcp Co above bcc.", "The gap in r²SCAN is typically 20 to 30% too narrow, by our tests."], "caution": "Some of these results are doubtful; see the notes after them.", "values": {"mean_linear_expansion_at_300_K_1e-6_per_K": null}, "structure": {"cell": {"a": 7.075, "b": 5.603, "c": 9.818}, "sites": [["Sr", "4c", 0.0036, 0.25, 0.1964], ["Sr", "4c", 0.3449, 0.25, 0.925], ["Si", "4c", 0.2788, 0.25, 0.5796], ["O", "4c", 0.0072, 0.25, 0.9262], ["O", "4c", 0.1838, 0.25, 0.4263], ["O", "8d", 0.1986, 0.0121, 0.6553]], "relaxed_in": "r²SCAN", "starting_structure": "a calculated one from the Materials Project"}, "ground_state": {"method": "r²SCAN", "program": "our DFT code", "energy_above_hull_meV_per_atom": 6, "magnetic_order": "none"}, "notes_on_the_results": {"notes": ["No expansion was calculated, since the quasi-harmonic approximation needs every phonon to be real.", "There are imaginary modes at 3 of the 8 wavevectors that were calculated. The lowest calculated mode is 61i cm⁻¹ at q = (1/2, 0, 0). It has 78% of its kinetic energy on O and 21% on Sr. O moves furthest. So the crystal would distort at 0 K, unless zero-point motion prevents it. Heat can make such a structure stable, which harmonic phonons can't show.", "The remaining notes are on the crystal's structure and ground state.", "The crystal lies 6 meV per atom above another structure of this formula, one from the Materials Project in space group P2_1/c."]}, "run_times": {"this_property": ["Our DFT code, r²SCAN single point (28 atoms, 32 k-points): 21 s on 4 vCPUs (AMD EPYC).", "Our DFT code, r²SCAN single point, 109 runs: from 7 s (28 atoms, 32 k-points) to 28 s (56 atoms, 16 k-points) on 16 vCPUs (AMD EPYC), summing to 32 min.", "Our DFT code, r²SCAN DFPT permittivity and Born charges with their ground state (28 atoms, 24 k-points, further k-points of its own for the field's response): 23 s on 16 vCPUs (AMD EPYC).", "phonopy, phonon spectrum and thermal properties from given force constants (28 atoms): 6 s on 4 vCPUs (AMD EPYC).", "phonopy, phonon density of states from given force constants (28 atoms): 3 s on 4 vCPUs (AMD EPYC).", "Together these used 8.6 vCPU-hours."]}}